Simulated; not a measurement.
{"formula": "BaCaAuTe3", "space_group": "Cmcm", "property": "Mössbauer parameters", "of": {"nucleus": "197Au"}, "method": {"name": "r²SCAN+rVV10", "program": "dft", "known_error": "Those of linear gold(I) were 11 to 38% too small, and those of square-planar gold(III) up to 1.9 mm/s off, most of all where the measured one is near zero."}, "notes": ["Spin–orbit coupling is left out, which can move the gradients at and beside Au and Te. In our tests it moved some heavy elements' by next to nothing, and Bi's in Bi₂Se₃ by over half."], "values": {"sites": {"Au": {"isomer_shift_mm_per_s": null, "quadrupole_splitting_mm_per_s": -0.27, "Vzz_1e21_V_per_m2": -2.38, "asymmetry": 0.59, "Vzz_axis": "along c"}}}, "structure": {"cell": {"a": 4.52, "b": 14.639, "c": 11.653}, "sites": [["Ba", "4c", 0, 0.2449, 0.25], ["Ca", "4a", 0, 0, 0], ["Au", "4c", 0, 0.5337, 0.25], ["Te", "4c", 0, 0.9271, 0.25], ["Te", "8f", 0, 0.3539, 0.5584]], "relaxed_in": "r²SCAN+rVV10", "starting_structure": "a calculated one from the Alexandria database"}, "ground_state": {"method": "r²SCAN+rVV10", "program": "dft", "energy_above_hull_meV_per_atom": 92, "magnetic_order": "none"}, "notes_on_the_results": {"notes": ["The parameters are for atoms at rest. Velocities are for the γ ray of 77.3 keV. The splitting has the sign of eQVzz, for the ground level's tabulated quadrupole moment Q of +547 mb (Stone, IAEA, INDC(NDS)-0833, 2021).", "At Au the isomer shift comes out as −0.01 mm/s.", "At Au, a coarser mesh of k-points changes the quadrupole splitting by 0.06 mm/s.", "By Löwdin's projections in the DFT code, Au's d orbitals hold 9.70 electrons, and dxy + dx²−y² − (dxz + dyz)/2 − dz² is −0.02, with z along the axis of Vzz. These counts move charge from anions to cations, so they compare only between sites with like neighbours, and to about 0.03 electron. A positive imbalance makes Vzz more positive, but uneven p orbitals, which aren't counted, often outweigh it.", "The isomer shift is against a source in Pt, from the density at the nucleus by a straight line that is fitted to the measured shifts of 12 sites. It misses those by nearly a fifth of their range, so the shift isn't given as a value."]}, "run_times": {"this_property": ["r²SCAN+rVV10 single point with electric field gradients (12 atoms, 576 k-points): 3.0 min on 4 vCPUs (Intel Xeon).", "r²SCAN+rVV10 single point with electric field gradients on a coarser k-mesh as a check (12 atoms, 288 k-points): 62 s on 4 vCPUs (Intel Xeon).", "r²SCAN+rVV10 single point (12 atoms, 288 k-points): 22 s on 16 vCPUs (AMD EPYC).", "Together these used 22 vCPU-minutes."]}}